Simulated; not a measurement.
{"material": "amorphous Hf₇₄Lu₁₈Ti₈ oxide", "family": "amorphous high-κ oxides", "design": {"base": "Hf", "second": "Ti", "second_percent": 8, "third": "Lu", "third_percent": 18, "fourth": null, "fourth_percent": 0, "nitrogen": 0}, "nominal_atomic_percent": {"Hf": 25.43, "Lu": 6.19, "O": 65.64, "Ti": 2.75}, "method": "One cell of this glass, which learned potentials quenched from the melt and DFT then relaxed. One cell's values scatter about the glass's. Springs kept the hot anions from pairing. So fast a quench leaves more disorder than a real glass has, and the composition may really crystallise or unmix. VASP then calculated the cells in r²SCAN+rVV10 at one k-point, without spin. A cell counts as relaxed if no force is over 0.15 eV/Å. A learned potential proposes how the ions follow a strain or a field, and directions in which it slides are pinned. That can leave one cell's modulus a fifth too high. The moduli are Voigt's averages, an upper bound. Neighbours are counted within 1.32 times the cation's usual distance to its three nearest anions, and their means are over the cations. The mean bond length averages each kind of bond's median. The formation energy is from the elements' crystals and molecules, whose runs had their own cutoff and k-meshes, with no correction. The electrons' responses are plain r²SCAN's. The spectrum is of independent electrons on a finer mesh, with the empty bands raised by HSE06's shift. Tauc's line is fitted where α is 30,000 to 200,000 per cm, and no gap is given where it ends well below the cells' lowest transitions. The index is at 633 nm, from ε∞ in a finite field, with that spectrum's dispersion.", "check_against_measurements": {"summary": "Against measurements on dense films and bulk glasses of oxides and oxynitrides, this method's mean error, and its root-mean-square error in a change, were: density 1% low and 5% (45 cases); Young's modulus 18% low and 21% (29 cases); index 1% high and 3% (34 cases); dielectric constant κ 3% low and 37% (76 cases); Tauc gap 13% low and 23% (31 cases, and 1 with no value). Over amorphous materials of all sorts, they were 1% high and 2% for 50 bond lengths, and 1% high and 13% for 53 coordination numbers. No formation energy or thermal conductivity was compared.", "properties": {"density": {"bar": "met", "least_change_taken_as_resolved": "12%"}, "Young's modulus": {"bar": "missed, with an error in a change of 21% (23% among films), against a bar of 11% and 64% for predicting no change", "least_change_taken_as_resolved": "26%"}, "refractive index": {"bar": "missed, with an error in a change of 4.1% among films, against a bar of 3.5% and 19% for predicting no change", "least_change_taken_as_resolved": "7%"}, "dielectric constant κ": {"bar": "missed, with an error in a change of 37% (45% among films), against a bar of 15% and 90% for predicting no change", "least_change_taken_as_resolved": "57%"}, "Tauc gap": {"bar": "missed, with an error in a change of 23%, against a bar of 9% and 39% for predicting no change", "least_change_taken_as_resolved": "26%"}, "mean bond length": {"bar": "missed, with an error in a change of 2.7% among films, against a bar of 2% and 22% for predicting no change", "least_change_taken_as_resolved": "4%"}, "mean coordination number": {"bar": "missed, with an error in a change of 13% (15% among films), against a bar of 10% and 69% for predicting no change", "least_change_taken_as_resolved": "17%"}}}, "atoms_in_the_cell": {"Hf": 25, "Lu": 6, "O": 65, "Ti": 3}, "density_g_per_cm3": 8.959, "youngs_modulus_gpa": 141.149, "mean_coordination": 6.235, "mean_bond_length_angstrom": 2.116, "formation_energy_ev_per_atom": -3.701, "bulk_modulus_gpa": 112.933, "shear_modulus_gpa": 54.637, "failures": [], "structure_from_the_learned_potential": {"cubic_cell_side_angstrom": 10.822, "positions_angstrom": {"Hf": [[5.107, 3.805, 9.062], [7.464, 4.345, 1.359], [10.584, 8.53, 9.682], [4.315, 0.018, 8.848], [8.143, 6.158, 8.92], [10.515, 10.384, 6.532], [1.336, 2.014, 5.267], [2.329, 3.054, 2.246], [8.948, 6.616, 5.716], [5.124, 7.543, 5.369], [7.648, 2.315, 4.038], [8.998, 1.901, 10.376], [5.027, 4.467, 3.318], [2.117, 9.371, 4.321], [1.804, 2.557, 9.959], [2.207, 8.39, 7.461], [10.329, 4.441, 3.774], [2.351, 5.683, 9.061], [7.064, 4.344, 6.397], [2.374, 10.418, 0.651], [4.408, 1.935, 5.408], [10.719, 5.158, 0.255], [7.467, 9.064, 7.934], [5.41, 1.757, 0.72], [5.118, 9.156, 1.838]], "Lu": [[10.506, 0.434, 2.718], [2.095, 5.545, 5.226], [7.262, 9.879, 4.38], [6.881, 1.241, 7.251], [10.077, 3.204, 7.609], [2.659, 6.559, 2.017]], "O": [[0.526, 9.722, 8.232], [8.528, 4.875, 4.762], [5.567, 3.045, 7.145], [1.532, 4.799, 3.214], [1.546, 0.976, 1.688], [0.65, 4.446, 9.114], [3.409, 2.461, 0.585], [4.424, 7.398, 1.051], [10.064, 5.946, 2.094], [10.656, 6.35, 4.702], [8.873, 3.378, 2.669], [8.891, 8.687, 1.722], [6.709, 10.369, 2.237], [6.742, 4.79, 8.401], [2.454, 0.646, 9.667], [2.897, 0.626, 4.875], [1.068, 7.274, 8.716], [2.768, 6.388, 7.153], [8.228, 2.637, 6.014], [6.525, 5.503, 2.592], [4.422, 0.725, 7.057], [7.204, 0.924, 0.096], [8.972, 7.639, 7.571], [9.717, 6.654, 10.107], [1.671, 6.114, 0.173], [0.299, 1.439, 6.886], [3.134, 9.517, 2.403], [3.05, 3.711, 8.825], [9.011, 3.927, 10.768], [6.28, 0.935, 4.994], [0.298, 3.877, 5.661], [10.764, 1.937, 9.475], [0.929, 3.468, 0.763], [0.98, 9.091, 0.261], [8.74, 8.176, 4.388], [4.281, 5.758, 4.657], [2.882, 3.25, 5.739], [6.019, 3.499, 4.805], [8.52, 10.437, 6.711], [6.077, 3.618, 0.049], [5.589, 8.452, 3.706], [0.374, 9.033, 3.021], [0.484, 0.093, 4.718], [6.405, 2.748, 2.32], [6.767, 6.315, 5.947], [6.42, 8.899, 6.203], [0.893, 8.794, 5.922], [7.112, 6.005, 0.003], [2.326, 7.387, 3.934], [6.304, 10.462, 8.629], [5.094, 1.828, 9.506], [4.386, 5.801, 9.636], [3.949, 2.578, 3.385], [8.684, 0.647, 3.824], [6.421, 8.721, 0.283], [3.652, 4.719, 1.903], [4.471, 10.657, 0.452], [0.543, 2.48, 3.46], [8.314, 2.149, 8.555], [8.696, 9.401, 9.72], [9.482, 0.357, 0.833], [6.557, 7.455, 8.792], [3.529, 8.721, 5.849], [3.512, 9.006, 8.818], [8.955, 5.092, 7.332]], "Ti": [[5.67, 7.025, 10.46], [9.884, 7.8, 2.918], [7.909, 9.992, 0.679]]}}, "structure_relaxed_by_dft": {"cubic_cell_side_angstrom": 10.746, "positions_angstrom": {"Hf": [[5.027, 3.764, 9.022], [7.473, 4.394, 1.397], [10.365, 8.516, 9.525], [4.261, 0.093, 8.801], [8.067, 6.035, 8.951], [10.361, 10.189, 6.256], [1.348, 1.893, 5.089], [2.321, 3.16, 2.205], [8.92, 6.526, 5.794], [4.936, 7.46, 5.317], [7.728, 2.207, 3.97], [8.867, 1.997, 10.294], [5.066, 4.398, 3.31], [2.275, 9.305, 4.357], [1.723, 2.622, 9.853], [2.152, 8.412, 7.468], [10.29, 4.397, 3.758], [2.334, 5.697, 9.014], [6.963, 4.317, 6.312], [2.306, 10.297, 0.498], [4.482, 1.832, 5.273], [10.648, 5.183, 0.264], [7.34, 8.944, 7.851], [5.244, 1.858, 0.9], [5.046, 9.139, 1.832]], "Lu": [[10.436, 10.638, 2.467], [2.229, 5.379, 5.238], [7.24, 9.718, 4.328], [6.831, 1.199, 7.188], [9.961, 3.093, 7.452], [2.541, 6.754, 2.095]], "O": [[0.412, 9.662, 8.035], [8.502, 4.813, 4.76], [5.471, 3.012, 7.049], [1.456, 4.942, 3.143], [1.507, 0.897, 1.584], [0.633, 4.475, 9.103], [3.317, 2.683, 0.465], [4.35, 7.372, 1.039], [9.798, 5.869, 2.091], [10.575, 6.318, 4.637], [8.904, 3.336, 2.621], [8.908, 8.895, 2.038], [6.573, 10.425, 2.262], [6.648, 4.728, 8.335], [2.383, 0.736, 9.545], [2.973, 0.559, 4.699], [1.021, 7.245, 8.669], [2.798, 6.431, 7.113], [8.222, 2.593, 5.958], [6.513, 5.522, 2.661], [4.33, 0.767, 6.978], [7.072, 0.981, 0.13], [8.933, 7.573, 7.65], [9.605, 6.688, 10.125], [1.671, 6.124, 0.209], [0.212, 1.305, 6.644], [3.006, 9.291, 2.314], [2.978, 3.721, 8.63], [8.883, 4.056, 10.571], [6.297, 0.852, 4.937], [0.41, 3.816, 5.641], [10.61, 1.98, 9.339], [0.845, 3.452, 0.788], [0.699, 9.152, 0.287], [8.868, 8.225, 4.614], [4.466, 5.473, 4.898], [2.945, 3.201, 5.231], [6.049, 3.327, 4.728], [8.394, 10.323, 6.65], [5.993, 3.649, 0.131], [5.522, 8.374, 3.666], [0.636, 8.457, 2.998], [0.596, 10.703, 4.481], [6.523, 2.775, 2.315], [6.796, 6.312, 5.913], [6.286, 8.797, 6.151], [0.946, 8.653, 5.814], [7.035, 6.003, 0.073], [2.905, 7.29, 4.185], [6.202, 10.361, 8.563], [5.027, 1.826, 9.506], [4.337, 5.749, 9.6], [4.14, 2.365, 2.934], [8.786, 0.537, 3.815], [6.38, 8.686, 0.35], [3.595, 4.835, 2.067], [4.379, 10.672, 0.51], [0.629, 2.529, 3.385], [8.163, 2.176, 8.496], [8.53, 9.393, 9.679], [9.356, 0.45, 0.757], [6.483, 7.356, 8.766], [3.55, 8.869, 5.991], [3.309, 9.043, 9.012], [8.89, 5.019, 7.326]], "Ti": [[5.59, 6.991, 10.426], [9.822, 7.611, 3.039], [7.763, 10.072, 0.683]]}}, "run_times": ["melt and quench on the learned potential PET-MAD-S 1.6 (with VASP's single points, to correct its pressure), 6 runs (99 atoms): 7,979 to 9,565 s each on 4 vCPUs (AMD EPYC).", "r²SCAN+rVV10 relaxation in VASP, 6 runs (99 atoms): 4,911 to 10,521 s each on 16 vCPUs (AMD EPYC, Intel Xeon).", "r²SCAN response to a field in VASP, 3 runs (99 atoms): 1,977 to 2,901 s each on 16 vCPUs (AMD EPYC).", "r²SCAN+rVV10 force constants in VASP, 3 runs (99 atoms): 1,694 to 2,156 s each on 16 vCPUs (AMD EPYC).", "r²SCAN+rVV10 elastic constants in VASP, 5 runs (99 atoms): 2,246 to 3,545 s each on 16 vCPUs (AMD EPYC, Intel Xeon).", "HSE06 levels in VASP, 3 runs (99 atoms): 319 to 462 s each on 16 vCPUs (AMD EPYC).", "r²SCAN optical spectrum in VASP, 3 runs (99 atoms): 687 to 1,214 s each on 16 vCPUs (AMD EPYC)."]}